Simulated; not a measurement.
{"formula": "C4H2CuN2O2", "space_group": "C2/c", "property": "magnetic ground state among collinear orders", "method": {"name": "r²SCAN+rVV10", "program": "dft", "known_error": "On insulators without a U in our tests, it told rightly whether a magnet has a net moment or is an antiferromagnet in 124 of 135, missed measured ordered moments by 0.4 μB on average, and gave an order to 9 of 22 that really have none. Its competing phases and elements may have used any of our builds. Put on one zero, their energies agreed within 0.13 meV per atom in nine of ten, but about one magnetic run in fifty ended in another state."}, "notes": ["The moments are spins alone, and a site's is that within a sphere whose radius is about 0.4 of its atom's shortest bond.", "A label such as N1 counts that element's sites, in the structure's order.", "r²SCAN binds monovalent Cu in oxides too weakly against divalent Cu and the metal, by about 0.1 eV for each Cu atom in our test against measurement. So it makes Cu₂O unstable against CuO and Cu, though the real one is stable.", "Without a U, the gap in r²SCAN+rVV10 of a compound with moments on an open d shell can be several times too narrow."], "caution": "Some of these results are doubtful; see the notes after them.", "values": {"magnetic_order": "antiferromagnetic", "kind_of_order_is_decided_in_this_method": true, "net_moment_μB_per_formula_unit": 0.0, "site_moments_μB": {"Cu": [0.63, -0.63], "N1": [0.05, -0.05], "N2": [0.06, -0.06]}, "list_of_orders": [{"order": "the ground state's order (spins opposed in all of the Cu–Cu pairs at 3.61 Å, all at 3.87 Å and all at 7.27 Å)", "energy_meV_per_magnetic_atom": -40}, {"order": "spins opposed in all of the Cu–Cu pairs at 3.61 Å, all at 3.87 Å and none at 7.27 Å", "energy_meV_per_magnetic_atom": -40}, {"order": "spins opposed in half of the Cu–Cu pairs at 3.61 Å, all at 3.87 Å and all at 7.27 Å", "energy_meV_per_magnetic_atom": -28}, {"order": "spins opposed in half of the Cu–Cu pairs at 3.61 Å, all at 3.87 Å and none at 7.27 Å", "energy_meV_per_magnetic_atom": -28}, {"order": "parallel spins", "energy_meV_per_magnetic_atom": 0}]}, "structure": {"cell": {"a": 15.058, "b": 4.832, "c": 12.88, "beta": 100.56}, "sites": [["Cu", "8f", 0.2415, 0.168, 0.3526], ["C", "8f", 0.0829, 0.215, 0.9424], ["C", "8f", 0.1089, 0.3916, 0.8686], ["C", "8f", 0.1353, 0.3, 0.0377], ["C", "8f", 0.1485, 0.1958, 0.1456], ["O", "8f", 0.1141, -0.0164, 0.1724], ["O", "8f", 0.2053, 0.3468, 0.2131], ["N", "8f", 0.1731, 0.4319, 0.4174], ["N", "8f", 0.1886, 0.4875, 0.5204], ["H", "8f", 0.0331, 0.0531, 0.9277], ["H", "8f", 0.0876, 0.3969, 0.7843]], "relaxed_in": "r²SCAN+rVV10", "starting_structure": "a measured one from the Crystallography Open Database"}, "ground_state": {"method": "r²SCAN+rVV10", "program": "dft", "energy_above_hull_meV_per_atom": 251}, "notes_on_the_results": {"notes": ["By their coarse meshes of k-points, the list's energies can be several meV off.", "Spins are opposed in all of the Cu–Cu pairs at 3.62 Å and in all at 3.84 Å. The spins form alternating (001) layers, 2.6 to 3.7 Å apart.", "This is the lowest state found from 14 collinear starts. The list's distances and energies, per Cu, are from rougher runs with fewer k-points, on the structure relaxed from parallel spins. With the two compared states relaxed and with the full k-points, this state lies 43 meV per Cu below parallel spins. The list leaves out further states, from −26 up."]}}